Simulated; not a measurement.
{"formula": "TlPbGaS3", "space_group": "Cmcm", "property": "refractive index and optical absorption", "method": {"name": "r²SCAN with spin–orbit coupling, by independent particles, with the shift that would give HSE06's gap without the coupling, and without excitons, local fields or phonons", "program": "dft", "known_error": "In our tests it missed 15 measured gaps of compounds of Tl, Pb or Bi by 0.4 eV on average, mostly too low, and eight refractive indices were 4% too high."}, "notes": ["Each transition is smeared by 0.1 eV, which limits how well an onset is placed.", "The remaining notes are on the crystal's structure and ground state.", "With spin–orbit coupling a gap in r²SCAN+rVV10 is usually too narrow, so it needn't be nearer the real one than the gap without."], "caution": "Some of these results are doubtful; see the notes after them.", "structure": {"cell": {"a": 3.946, "b": 14.066, "c": 11.505}, "sites": [["Tl", "4c", 0, 0.2595, 0.25], ["Pb", "4a", 0, 0, 0], ["Ga", "4c", 0, 0.5505, 0.25], ["S", "4c", 0, 0.9503, 0.25], ["S", "8f", 0, 0.3627, 0.5872]], "relaxed_in": "r²SCAN+rVV10", "starting_structure": "a calculated one from the Open Quantum Materials Database"}, "values": {"refractive_index_at_long_wavelengths": 2.89, "electronic_permittivity": 8.37, "refractive_index_at_589_nm": 3.4, "refractive_index_at_589_nm_by_polarisation": {"along a": 3.47, "along b": 3.32, "along c": 3.44}, "birefringence_at_long_wavelengths": 0.149, "birefringence_at_589_nm": 0.148, "abbe_number": null, "onset_of_direct_absorption_at_1_per_μm_eV": 1.66, "onset_above_band_gap_eV": 0.23, "onset_of_direct_absorption_at_10_per_μm_eV": 2.33, "direct_absorption_at_589_nm_per_μm": 7.5, "efficiency_of_an_ideal_solar_cell_0.5_μm_thick_by_direct_absorption_percent": 24.8}, "ground_state": {"method": "r²SCAN+rVV10", "program": "dft", "energy_above_hull_meV_per_atom": 94, "magnetic_order": "none"}, "notes_on_the_results": {"notes": ["Every transition is moved up by 0.33 eV, which without the coupling would make the least direct gap 1.83 eV, as in HSE06. The coupling narrows r²SCAN's least direct gap by 0.28 eV, to 1.22 eV, which the shift makes 1.55 eV. It narrows r²SCAN's band gap by 0.14 eV, and the same change turns the 1.57 eV in HSE06 into 1.42 eV.", "Some polarisation reaches 1 per μm at 1.60 eV, and at 1.85 eV all of them do, a spread of 0.25 eV. By axis, it is first reached at 1.77 eV along a, 1.85 eV along b and 1.60 eV along c.", "Up to 9 eV, the mean ε₂, smoothed by 0.1 eV, has a peak of 12 at 3.9 eV.", "Light of 589 nm lies above the direct gap, so the index there is the real part of a complex one, which we haven't tested and which can change fast with the wavelength. The mean index rises by 0.0812 from 656 to 486 nm, for an Abbe number of 29.5, which doesn't count, since the crystal absorbs at or near those wavelengths.", "Sunlight (AM1.5G) offers 31.9 mA/cm² above the band gap of 1.42 eV, of which a film 500 nm thick on a mirror, with no reflection at its front, absorbs 24.0 by direct transitions. With only the radiative loss of a perfect absorber with that gap, a film's efficiency would be 24.8%.", "Without the coupling, by the same functional and shift, absorption would reach 1 per μm at 1.96 eV, which is 0.39 eV above its band gap of 1.57 eV; the spread between polarisations would be 0.49 eV; at 589 nm the absorption would be 2.1 per μm and the index 3.26; a film's efficiency would be 18.5%.", "The remaining notes are on the crystal's structure and ground state.", "Spin–orbit coupling narrows the gap in r²SCAN+rVV10 little, if at all. In our tests on such compounds of Pb, Bi or Po, that gap was typically 20 to 30% narrower than HSE06's, which may itself be too wide."]}, "run_times": {"this_property": ["r²SCAN single point, 2 runs (12 atoms): 18 s (40 k-points) and 29 s (144 k-points) on 4 vCPUs (Intel Xeon).", "r²SCAN single point with band energies (12 atoms, 40 k-points, bands at 66 k-points): 9 s on 16 vCPUs (Intel Xeon).", "r²SCAN single point with band energies, 4 runs (12 atoms, 40 k-points): from 20 s (bands at 32 k-points) to 21 s (bands at 17 k-points) on 4 vCPUs (Intel Xeon), summing to 81 s.", "HSE06 single point with band energies (12 atoms, 81 k-points, bands at 8 k-points): 53 s on 16 vCPUs (Intel Xeon).", "r²SCAN+SOC single point with band energies (12 atoms, 40 k-points, with a search for the band edges over many further k-points): 14 s on 16 vCPUs (Intel Xeon).", "r²SCAN+SOC single point with independent-particle optics (12 atoms, 96 k-points, 2,592-point k-mesh for the optics, 232 bands): 13 min on 16 vCPUs (Intel Xeon).", "r²SCAN single point with independent-particle optics (12 atoms, 96 k-points, 2,592-point k-mesh for the optics, 116 bands): 1.9 min on 16 vCPUs (Intel Xeon).", "r²SCAN single point with independent-particle optics (12 atoms, 81 k-points, 116 bands, k·p interpolation between the k-points): 96 s on 4 vCPUs (Intel Xeon).", "Together these used 4.4 vCPU-hours."]}}